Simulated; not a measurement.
{"formula": "Cu2O3", "space_group": "Fdd2", "property": "large polarons", "method": {"name": "r²SCAN, by Fröhlich's model and Feynman's solution of it, from the band masses, the Born charges and the vibrations at Γ", "program": "dft", "known_error": "In our tests on six simple semiconductors and halides, the electrons' coupling lay within 20% of the value that follows from measurements in five (listed by Devreese, arXiv:cond-mat/0004497) and was half of it in CuCl (whose measured phonon we took from memory), and holes, edges of d or f bands and compounds of Pb, Bi or Po weren't tested."}, "notes": ["Masses are in electron masses, at the polar phonons' energy from each band edge, and α is the Fröhlich coupling. The model leaves out short-range forces, which can trap a carrier whatever its α.", "Here k is in the reciprocal vectors of the cell that is given."], "caution": "Some of these results are doubtful; see the notes after them.", "values": {"electron_frohlich_coupling": 0.096, "electron_polaron_binding_meV": 5.9, "electron_polaron_mass_m_e": 1.2, "hole_frohlich_coupling": null, "hole_polaron_binding_meV": null, "hole_polaron_mass_m_e": null, "mean_longitudinal_polar_phonon_meV": 61}, "structure": {"cell": {"a": 9.577, "b": 11.875, "c": 3.446}, "sites": [["Cu", "16b", 0.1165, 0.2031, 0], ["O", "8a", 0, 0, 0.0763], ["O", "16b", 0.018, 0.3318, 0.1223]], "relaxed_in": "r²SCAN", "starting_structure": "a calculated one from the Alexandria database"}, "ground_state": {"method": "r²SCAN", "program": "dft", "energy_above_hull_meV_per_atom": 73, "magnetic_order": "none"}, "notes_on_the_results": {"notes": ["ε∞ is 14.84 and ε₀ is 16.2, and 1/ε∞ − 1/ε₀, as a mean over directions, is 0.00568. The longitudinal polar modes that screen most lie between 29 and 81 meV.", "Electrons, at a point near k = (1, 0.67, 0.22): the conductivity mass is 1.2, and α uses ⟨√m⟩² = 1.2. Summed over the polar modes, α is 0.10, and with a mean phonon of 61 meV the length √(ħ/2mω) is 7.1 Å. The polaron is bound by 5.9 meV, and its mass is 1.2.", "Holes, at a point near k = (1, 0.61, 0.2): the conductivity mass is 8.2, and α uses ⟨√m⟩² = 9.3. Summed over the polar modes, α is 0.26, and with a mean phonon of 61 meV the length √(ħ/2mω) is 2.6 Å. The polaron is bound by 16.1 meV, and its mass is 8.6. With the band's anisotropy, the coupling is taken to add to the polaron's mass as α = 0.29 would in a round band. By direction and band, the masses run from about 4.7 to 15 or more, so one mass stands for them only roughly. The polaron's binding and mass are unsure, and α is rough, since the length is too short for a model that treats the crystal as a continuum. None of these numbers for the holes counts as a value, since in r²SCAN another valley at a point near k = (0, 0.85, 0.36), or a flat stretch of the band, lies within 0.05 eV of their edge, and the model leaves that out.", "With so narrow a calculated gap, ε∞ and a light band's mass can be far off, and the polarons' values with them.", "The remaining notes are on the crystal's structure and ground state.", "In r²SCAN, a gap as narrow as this crystal's is often half the real one, or less."]}, "run_times": {"this_property": ["r²SCAN DFPT Γ-point phonons, permittivity and Born charges with their ground state (10 atoms, 384 k-points, further k-points of its own for the field's response): 94 s on 16 vCPUs (Intel Xeon).", "r²SCAN single point with band energies, 2 runs (10 atoms, 324 k-points, bands at 204 k-points): 8 to 11 s each on 16 vCPUs.", "r²SCAN single point with band energies, 5 runs (10 atoms, 324 k-points): from 8 s (bands at 1 k-point) to 22 s (bands at 15 k-points) on 4 vCPUs, summing to 67 s.", "Together these used 35 vCPU-minutes."]}}